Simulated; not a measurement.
{"formula": "FeTe2O5Br", "space_group": "P2_1/c", "property": "a calculation that gave no result", "of": "relaxed structure and ground state", "method": {"name": "BEEF-vdW", "program": "VASP 6.6.1", "in_general": "The crystal is relaxed with density functional theory in VASP, a plane-wave PAW code, using BEEF-vdW, a nonlocal van der Waals functional that was trained on molecules, solids and surfaces, with spin. DFT starts from a learned potential's guess (PET-MAD or PET-OMat) where that lies near the starting structure, and from the starting structure too where the guess goes far. A few collinear magnetic orders are tried wherever a moment survives, and the relaxation keeps the starting symmetry unless such an order lowers it. All this is at 0 K, for perfectly ordered crystals, without zero-point energy, spin–orbit coupling or a Hubbard U. VASP gives the energies, forces and stresses, and our own optimiser moves the atoms and the cell, with the stress corrected for the finite cutoff."}, "notes": ["Its times may leave out other runs that it had begun."], "structure": {"relaxed_in": null, "starting_structure": "a measured one from the Crystallography Open Database", "before_relaxation": {"space_group": "P2_1/c", "cell": {"a": 13.396, "b": 6.597, "c": 14.29, "beta": 108.12}, "sites": [["Fe", "4e", 0.0621, 0.2052, 0.1437], ["Fe", "4e", 0.1178, 0.0015, 0.4757], ["Te", "4e", 0.1083, 0.6904, 0.2137], ["Te", "4e", 0.197, 0.5167, 0.5191], ["Te", "4e", 0.2802, 0.2119, 0.3582], ["Te", "4e", 0.3624, 0.0342, 0.6384], ["Br", "4e", 0.3824, 0.6451, 0.7782], ["Br", "4e", 0.4348, 0.7174, 0.0434], ["O", "4e", 0.0119, 0.2437, 0.2538], ["O", "4e", 0.037, 0.5127, 0.1031], ["O", "4e", 0.089, 0.7015, 0.4479], ["O", "4e", 0.0973, 0.5774, 0.6362], ["O", "4e", 0.111, 0.2134, 0.0186], ["O", "4e", 0.1872, 0.0172, 0.3778], ["O", "4e", 0.2097, 0.2294, 0.7245], ["O", "4e", 0.2108, 0.0527, 0.8921], ["O", "4e", 0.2281, 0.5882, 0.0908], ["O", "4e", 0.3348, 0.2381, 0.545]]}}, "notes_on_the_results": {"notes": ["It was stopped before it finished."]}, "run_times": {"this_calculation": ["The learned potential PET-OMat, first guess at the structure, which DFT may not use (72 atoms): 17 s on 4 vCPUs (AMD EPYC).", "VASP, BEEF-vdW single point, 11 runs (72 atoms): from 12 min (12 k-points, light settings) to 2.0 h (32 k-points, spin-polarised) on 32 vCPUs, summing to 5.9 h.", "The learned potential PET-OMat, finite-difference Hessian to precondition DFT's relaxation, 6 runs (72 atoms): 29 to 38 s each on 4 vCPUs (AMD EPYC), summing to 3.3 min.", "VASP, BEEF-vdW relaxation, 3 runs (72 atoms, spin-polarised): from 5.1 h (9 k-points, 7 steps) to 8.6 h (12 k-points, 9 steps) on 32 vCPUs, summing to 22 h.", "VASP, BEEF-vdW relaxation, unfinished, 3 runs (72 atoms, 24 k-points, spin-polarised): 10 h each on 32 vCPUs (AMD EPYC), summing to 30 h.", "Together these used 1854 vCPU-hours."]}}